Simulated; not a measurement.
{"formula": "MgH2", "space_group": "P4_2/mnm", "property": "the gap's shift by zero-point motion and by warming, and its slope", "method": {"name": "the gap with temperature, starting from the crystal as relaxed in r²SCAN", "program": "VASP 6.6.1; our DFT code; the learned potential PET-OMAD; the learned potential PET-MAD", "settings": {"functional": "r2SCAN"}, "run_in": "r²SCAN", "in_general": "Second-order perturbation theory (Allen, Heine and Cardona, non-adiabatic) shifts the ground state's band edges by PBEsol's or r²SCAN's harmonic phonons, corrected for long polar waves. Thermal expansion comes from a learned potential, which relaxes the crystal itself, and its effect from the ground state's method. Anharmonicity, spin–orbit coupling and excitons are omitted. PBE's zero-point shifts mostly lie within 25% of measured ones (Miglio and others, 2020), and slopes are usually too gentle. A run that names no functional takes r²SCAN where the tool allows that for the crystal, and otherwise PBEsol. In our tests on 15 crystals, r²SCAN's zero-point shifts were 40% over measured ones at the median. PBEsol's shifts are ABINIT's or Quantum ESPRESSO 7.5's, with our own pseudopotentials. r²SCAN's are VASP's, from displaced supercells. Our scripts join the sums and work out α, the expansion, supercells' force constants and, outside ABINIT, the longest waves."}, "caution": "Some of these results are doubtful; see the notes after them.", "structure": {"cell": {"a": 4.484, "c": 2.997}, "sites": [["Mg", "2a", 0, 0, 0], ["H", "4f", 0.3047, 0.3047, 0]], "relaxed_in": "r²SCAN", "starting_structure": "a measured one from the Crystallography Open Database"}, "values": {"zero-point_shift_of_the_gap_with_r²SCAN's_phonons_in_meV": null, "shift_of_the_gap_at_300_K_from_the_static_crystal's_with_r²SCAN's_phonons_in_meV": null, "change_of_the_gap_with_temperature_near_300_K_with_r²SCAN's_phonons_in_meV/K": null, "change_of_the_gap_with_temperature_near_300_K_at_a_fixed_lattice_with_r²SCAN's_phonons_in_meV/K": -0.552, "zero-point_shift_of_the_gap_at_a_fixed_lattice_with_r²SCAN's_phonons_in_meV": -729, "shift_of_the_gap_at_300_K_at_a_fixed_lattice_with_r²SCAN's_phonons_in_meV": -818, "band_gap_at_300_K_with_r²SCAN's_phonons_in_eV": null, "Fröhlich_coupling_α_of_the_more_strongly_coupled_carrier_with_r²SCAN's_phonons": 2.7}, "notes_on_the_results": {"notes": ["The gap with temperature, by the non-adiabatic theory of Allen, Heine and Cardona in VASP, with r²SCAN's electrons and harmonic phonons in the ground state's own cell. Between the ground state's band edges this calculation has a gap of 4.34 eV.", "At a fixed lattice, zero-point motion moves the valence edge (at a point near k = (0.14, 0.14, 0.04)) by +515 meV and the conduction edge (at a point near k = (0.4, 0.4, 0.5)) by −214, and so the gap by −729. At 300 K these are +579, −239 and −818 meV.", "For comparison, the long-range field of polar phonons alone would bind a hole by 383 meV (α = 2.7, with ⟨√m⟩² = 2.8 electron masses), and an electron by 172 meV (α = 1.2, with ⟨√m⟩² = 0.55 electron masses). That is Fröhlich's αħω, with ε∞ = 3.6, ε₀ = 9.2 and a mean polar phonon of 140 meV. The Born charges and ε∞ are by perturbation theory in our DFT code, with r²SCAN.", "The phonons' mean energy is 95 meV. The atoms' root mean square displacements along one axis at 0 and 300 K are, in pm: H 13.9 and 15.4; Mg 5.9 and 9.7.", "The thermal expansion is by the quasi-harmonic approximation to first order, in the learned potential PET-OMAD, on a structure that the potential relaxed and DFT didn't. Put on the ground state's own cell, it changes the volume by +4.35% at 0 K and +4.89% at 300 K, by which temperature it has changed a by +1.43% and c by +1.96%. In r²SCAN that moves the gap by −108 and −123 meV, with a slope of −0.101 meV/K near 300 K. A second learned potential, PET-MAD, gives its own expansion, likewise of a structure that it relaxed, by which the gap in r²SCAN moves by −47 and −49 meV, with a slope of −0.020 meV/K. The two potentials differ too much for either to be trusted.", "At a fixed lattice, the gap changes by −0.552 meV/K near 300 K. With the expansion's −108 and −123 meV, its shifts at 0 and 300 K would be −837 and −941 meV, with a slope of −0.654 meV/K, but those totals count as no value.", "The phonons were calculated in one supercell, of 48 atoms and with one wave vector for its electrons, and interpolated to a mesh of 30×30×48, with a correction for longer polar waves. Halving that mesh moves the shifts at 0 and 300 K by 3 and 4 meV, and the slope by 0.01 meV/K. The sum's broadening, of 20 meV, makes the polar phonons' part of the slope a tenth or two too steep."]}, "run_times": {"this_calculation": ["Our DFT code, r²SCAN single point, 8 runs (6 atoms): from 1 s (144 k-points) to 2 s (576 k-points) on 4 vCPUs (AMD EPYC), summing to 9 s.", "Our DFT code, r²SCAN DFPT permittivity and Born charges with their ground state (6 atoms, 144 k-points, 288-point k-mesh for the field's response in a reduced basis): 14 s on 4 vCPUs (AMD EPYC).", "The learned potential PET-OMAD, relaxation, and quasi-harmonic phonons in supercells (6-atom unit cell): 51 s on 4 vCPUs (Intel Xeon).", "Our DFT code, r²SCAN single point with band energies, 12 runs (6 atoms, 144 k-points): from 1 s to 2 s (both of those: bands at 65 k-points) on 4 vCPUs (AMD EPYC), summing to 16 s.", "The learned potential PET-MAD, relaxation, and quasi-harmonic phonons in supercells (6-atom unit cell): 71 s on 4 vCPUs (Intel Xeon)."]}}